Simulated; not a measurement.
{"formula": "RbCoCl3", "space_group": "P6_3/mmc", "property": "refractive index and optical absorption", "method": {"name": "r²SCAN+U+rVV10 by independent particles, moved to HSE06's gap, without excitons, local fields, phonons or spin–orbit coupling", "program": "dft", "known_error": "We have no test on magnets, and in our tests on 54 other crystals with direct gaps over 1.2 eV, it missed the refractive index measured below the gap by 3% on average."}, "notes": ["In a magnet one shift for all transitions is crude, and those within an ion's own shell, which colour many such crystals, are missing.", "The onsets share the error of HSE06's gap. In our tests on 44 magnetic insulators of 3d metals, HSE06 missed the measured gap, mostly an edge of absorption, by 0.7 eV on average, and was usually too wide.", "The remaining notes are on the crystal's structure and ground state.", "In our tests on five chlorides and bromides, the gap in r²SCAN with a U was up to 1.5 eV too narrow.", "r²SCAN+U+rVV10 can choose the wrong magnetic order, or give one to a crystal that really has none."], "caution": "Some of these results are doubtful; see the notes after them.", "values": {"refractive_index_at_long_wavelengths": 1.74, "electronic_permittivity": 3.02, "refractive_index_at_589_nm": 1.76, "refractive_index_at_589_nm_by_polarisation": {"across c": 1.75, "along c": 1.78}, "birefringence_at_long_wavelengths": 0.025, "birefringence_at_589_nm": 0.026, "abbe_number": 41, "onset_of_direct_absorption_at_1_per_μm_eV": 4.42, "onset_above_band_gap_eV": 0.12, "onset_of_direct_absorption_at_10_per_μm_eV": 5.26, "direct_absorption_at_589_nm_per_μm": 0, "efficiency_of_an_ideal_solar_cell_0.5_μm_thick_by_direct_absorption_percent": 0.0}, "structure": {"cell": {"a": 6.951, "c": 5.897}, "sites": [["Rb", "2c", "1/3", "2/3", 0.25], ["Co", "2a", 0, 0, 0], ["Cl", "6h", 0.8378, 0.6756, 0.25]], "relaxed_in": "r²SCAN+U+rVV10 (U = 2.3 eV on Co)", "starting_structure": "a calculated one from the Materials Project"}, "measured": ["The measured refractive index is 1.74, for light polarised along c (Swanson et al., NBS Monograph 25, Section 6, 1968).", "The measured refractive index is 1.668, for light polarised in the basal plane (Swanson et al., NBS Monograph 25, Section 6, 1968).", "An index that is measured with visible or near-infrared light lies above its long-wavelength limit, and the more so the nearer the light is to the gap."], "ground_state": {"method": "r²SCAN+U+rVV10", "program": "dft", "energy_above_hull_meV_per_atom": 0, "magnetic_order": "antiferromagnetic"}, "notes_on_the_results": {"notes": ["Every transition is moved up by 1.37 eV, which makes the least direct gap 4.31 eV, as in HSE06. That is also its band gap, to within 0.02 eV.", "The transition across r²SCAN+U+rVV10's least direct gap is forbidden or nearly so: its Kane energy 2|p|²/m is under 0.01 eV. No transition at that point up to 3.0 eV higher has a mean Kane energy of 1 eV.", "Some polarisation reaches 1 per μm at 4.38 eV, and at 5.21 eV all of them do, a spread of 0.83 eV. By axis, it is first reached at 4.40 eV across c and 5.21 eV along c. In between, the strongest absorption falls back to 2.0 per μm, at 5.09 eV.", "Up to 11 eV, the mean ε₂, smoothed, has peaks of 0.48 at 4.6 eV, 0.65 at 5.4 eV, 1.7 at 6.2 eV and 1.6 at 7.7 eV.", "The order of its spins splits polarisations that the given structure makes alike, so the spread of the onsets is unsure, and the birefringence may owe something to that order."]}, "run_times": {"this_property": ["HSE06 single point with band energies (20 atoms, 18 k-points, bands at 7 k-points, spin-polarised): 95 s on 16 vCPUs (AMD EPYC).", "r²SCAN+U+rVV10 single point with independent-particle optics, 2 runs (20 atoms, 126 k-points, spin-polarised): 80 s (1 k-point for the optics, 60 empty bands) and 15 min (110 empty bands) on 16 vCPUs (AMD EPYC).", "Together these used 4.9 vCPU-hours."]}}